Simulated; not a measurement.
{"formula": "Fe9O10", "space_group": "P-1", "property": "effective masses", "method": {"name": "r²SCAN+U without spin–orbit coupling or phonons, as the bare bands' conductivity masses, averaged over each edge's carriers at 300 K", "program": "The DFT code and BoltzTraP2 26.3.1"}, "notes": ["A carrier's mass is the harmonic mean over directions.", "The distance to the next band is the least at one k-point, among the states within 0.1 eV of the edge.", "A density-of-states mass is that of one band with both spins which would hold as many carriers.", "The moments are held in their order, which a real crystal may have lost at 300 K. Another order, even of nearly the same energy, can halve or double a heavy mass.", "Values are capped at 50 mₑ. A heavier mass is only rough, and the interpolation's noise can make it far too light.", "These masses can depend strongly on the U, and with the same U two codes differed by a quarter in one of our tests. Real carriers in such a crystal may hop as small polarons, which are left out.", "Coordinates of k are in the reciprocal axes of the conventional cell.", "The remaining notes are on the crystal's structure and ground state.", "In our tests on oxides, the gap in r²SCAN with a U missed measured ones by 0.5 eV on average, and was about as often too wide as too narrow.", "r²SCAN+U can choose the wrong magnetic order, or give one to a crystal that really has none."], "caution": "Some of these results are doubtful; see the notes after them.", "values": {"electron_mass_mₑ": 35, "electron_masses_by_direction_mₑ": {"at 22° from a": 29, "at 27° from the normal to the ab plane": 31, "at 35° from b": "over 50"}, "electron_density_of_states_mass_mₑ": 17, "effective_density_of_conduction_states_at_300_K_per_cm3": 1.8e+21, "conduction_bottom_at": "near k = (−0.41, 0.07, 0.13)", "distance_to_the_next_conduction_band_of_its_spin_eV": 0.0, "distance_to_the_conduction_bottom_of_the_other_spin_eV": 0.99, "hole_mass_mₑ": 16, "hole_masses_by_direction_mₑ": {"at 45° from a": 6.4, "at 35° from the normal to the ac plane": "over 50", "at 39° from the normal to the ab plane": "over 50"}, "hole_density_of_states_mass_mₑ": 11, "effective_density_of_valence_states_at_300_K_per_cm3": 9.2e+20, "valence_top_at": "Γ", "distance_to_the_next_valence_band_of_its_spin_eV": 0.02, "distance_to_the_valence_top_of_the_other_spin_eV": 0.09}, "structure": {"cell": {"a": 5.263, "b": 6.1, "c": 6.821, "alpha": 103.54, "beta": 97.33, "gamma": 107.56}, "sites": [["Fe", "1a", 0, 0, 0], ["Fe", "2i", 0.1929, 0.891, 0.387], ["Fe", "2i", 0.2004, 0.4023, 0.3844], ["Fe", "2i", 0.3704, 0.7906, 0.8011], ["Fe", "2i", 0.4132, 0.3057, 0.8039], ["O", "2i", 0.11, 0.948, 0.7035], ["O", "2i", 0.1197, 0.4406, 0.6797], ["O", "2i", 0.3196, 0.3289, 0.1121], ["O", "2i", 0.3305, 0.8656, 0.0975], ["O", "2i", 0.4992, 0.2341, 0.4827]], "relaxed_in": "r²SCAN+U (U = 2.5 eV on Fe)", "starting_structure": "a calculated one from the Materials Project"}, "ground_state": {"method": "r²SCAN+U", "program": "dft", "energy_above_hull_meV_per_atom": 41, "magnetic_order": "ferrimagnetic"}, "notes_on_the_results": {"notes": ["Electrons, whose edge lies at a point near k = (−0.41, 0.07, 0.13): 29.1 mₑ at 22° from a, 30.8 at 27° from the normal to the ab plane and 56 at 35° from b, with a harmonic mean of 35.5. Their density-of-states mass, that of one band with both spins which would hold as many carriers as all their valleys do, is 17.4 mₑ. At the edge's own wavevector, the next band of its spin lies 0.08 eV higher. Among the states within 0.1 eV of the edge, that vertical distance falls to zero. The other spin's edge lies about 0.99 eV higher.", "Holes, whose edge lies at Γ: 6.36 mₑ at 45° from a, 50 at 35° from the normal to the ac plane and 75 at 39° from the normal to the ab plane, with a harmonic mean of 15.8. Their density-of-states mass, that of one band with both spins which would hold as many carriers as all their valleys do, is 11.0 mₑ. At the edge's own wavevector, the next band of its spin lies 0.35 eV lower. Among the states within 0.1 eV of the edge, that vertical distance falls to about 0.02 eV. The other spin's edge lies about 0.09 eV lower.", "HSE06 puts the conduction bottom near k = (0, 0, 0.33), so the electrons' masses may differ from these.", "The remaining notes are on the crystal's structure and ground state.", "The lowest calculated mixture of competing phases rests on the fitted energy of Fe, with which that metal's compounds are usually off by 0.1 eV for each of its atoms, and seldom by over 0.3. Alloys and other metal-rich compounds of Fe are left out in r²SCAN+U, and one of them might lower the mixture."], "on_the_method": {"known_error": "We have no test on magnets or on bands as narrow as its electrons' and holes', whose masses depend strongly on the functional and the U, and whose real carriers often hop as small polarons."}}, "run_times": {"this_property": ["r²SCAN+U single point with band energies, 6 runs (19 atoms, 210 k-points, spin-polarised): from 77 s (bands at 2 k-points) to 2.2 min (bands at 305 k-points) on 16 vCPUs (AMD EPYC), summing to 10 min.", "BoltzTraP2, band interpolation and Boltzmann transport (19 atoms, 12 bands, 415 irreducible k-points): 12 s on 4 vCPUs (AMD EPYC).", "Together these used 2.7 vCPU-hours."]}}